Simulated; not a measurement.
{"series": "A free film of tetragonal (P4₂/nmc) HfO2 with (101) faces, 5 layers of cations thick, at its crystal's own lattice, with n × (HCl taken up) on each face of the cell", "what_changes": "the number n", "about": "These values are gathered from the members' own records, and the series may have further members that aren't given here. A pair of members is compared in the methods that have both. The methods disagree on it if two put it in opposite orders, each by more than any stated margin, and it's otherwise too close to tell if one is within that margin. Signs are counted likewise. A percentage is null where the mean size is within the margin. Agreement between methods doesn't show that they're right.", "quantities": [{"quantity": "the mean surface energy of its two faces, against free HCl at 0 K, in J/m²", "methods_and_checks": ["Single points, in VASP unless another code is named, on r²SCAN+rVV10 structures that the learned potential PET-MAD searched, at 0 K with static nuclei. One-shot HSE06 is HSE06's energy and levels on r²SCAN+rVV10's orbitals, without self-consistency. It hasn't been checked against measurements. A search with twice the effort, from another seed, found a lower form, by over 0.02 J/m², in 3 of 34 films with an ending or moved ions that keep their phase. The largest gain was 0.09 J/m², or 8% of their mean surface energy. The records give the forms so found, but a film with no such start may have missed as much."], "members": [{"member": "n = 1", "note": "The bare film that its change counts from is only metastable, 0.09 J/m² over one that has left the phase, in r²SCAN+rVV10.", "r²SCAN+rVV10": 0.77, "r²SCAN": 0.579, "PBEsol": 0.538, "LDA": 0.662, "one-shot HSE06": 0.495}, {"member": "n = 3", "note": "A film that we count as having left this phase is 0.14 J/m² lower in r²SCAN+rVV10. Any faces with which it leaves its phase are passed over, so its faces needn't be those that it has at other thicknesses. The bare film that its change counts from is only metastable, 0.09 J/m² over one that has left the phase, in r²SCAN+rVV10.", "r²SCAN+rVV10": -0.045, "r²SCAN": -0.1, "PBEsol": -0.141, "LDA": -0.289, "one-shot HSE06": -0.086}], "agreement": {"margin": 0.02, "all methods": {"on_each_member's_sign": {"agree": 2, "disagree": 0}, "on_each_pair's_order": {"agree": 1, "disagree": 0}}, "r²SCAN against r²SCAN+rVV10": {"on_each_member's_sign": {"agree": 2, "disagree": 0}, "on_each_pair's_order": {"agree": 1, "disagree": 0}, "mean_difference": -0.123, "mean_absolute_difference_as_percent_of_the_mean_size": 30.2, "mean_absolute_difference_in_changes_between_members_as_percent_of_their_mean_size": 16.7}, "PBEsol against r²SCAN+rVV10": {"on_each_member's_sign": {"agree": 2, "disagree": 0}, "on_each_pair's_order": {"agree": 1, "disagree": 0}, "mean_difference": -0.164, "mean_absolute_difference_as_percent_of_the_mean_size": 40.2, "mean_absolute_difference_in_changes_between_members_as_percent_of_their_mean_size": 16.7}, "LDA against r²SCAN+rVV10": {"on_each_member's_sign": {"agree": 2, "disagree": 0}, "on_each_pair's_order": {"agree": 1, "disagree": 0}, "mean_difference": -0.176, "mean_absolute_difference_as_percent_of_the_mean_size": 43.2, "mean_absolute_difference_in_changes_between_members_as_percent_of_their_mean_size": 16.7}, "one-shot HSE06 against r²SCAN+rVV10": {"on_each_member's_sign": {"agree": 2, "disagree": 0}, "on_each_pair's_order": {"agree": 1, "disagree": 0}, "mean_difference": -0.158, "mean_absolute_difference_as_percent_of_the_mean_size": 38.8, "mean_absolute_difference_in_changes_between_members_as_percent_of_their_mean_size": 28.7}}}, {"quantity": "the film's energy over the compound's usual crystal, against free HCl at 0 K, in meV per cation", "methods_and_checks": ["Single points, in VASP unless another code is named, on r²SCAN+rVV10 structures that the learned potential PET-MAD searched, at 0 K with static nuclei. One-shot HSE06 is HSE06's energy and levels on r²SCAN+rVV10's orbitals, without self-consistency. It hasn't been checked against measurements. A search with twice the effort, from another seed, found a lower form, by over 0.02 J/m², in 3 of 34 films with an ending or moved ions that keep their phase. The largest gain was 0.09 J/m², or 8% of their mean surface energy. The records give the forms so found, but a film with no such start may have missed as much."], "members": [{"member": "n = 1", "note": "The bare film that its change counts from is only metastable, 0.09 J/m² over one that has left the phase, in r²SCAN+rVV10.", "r²SCAN+rVV10": 342.7, "r²SCAN": 309.0, "PBEsol": 285.1, "LDA": 299.3, "one-shot HSE06": 293.5}, {"member": "n = 3", "note": "A film that we count as having left this phase is 0.14 J/m² lower in r²SCAN+rVV10. Any faces with which it leaves its phase are passed over, so its faces needn't be those that it has at other thicknesses. The bare film that its change counts from is only metastable, 0.09 J/m² over one that has left the phase, in r²SCAN+rVV10.", "r²SCAN+rVV10": 115.3, "r²SCAN": 119.5, "PBEsol": 95.4, "LDA": 34.0, "one-shot HSE06": 131.4}], "agreement": {"margin": 3.0, "all methods": {"on_each_member's_sign": {"agree": 2, "disagree": 0}, "on_each_pair's_order": {"agree": 1, "disagree": 0}}, "r²SCAN against r²SCAN+rVV10": {"on_each_member's_sign": {"agree": 2, "disagree": 0}, "on_each_pair's_order": {"agree": 1, "disagree": 0}, "mean_difference": -14.7, "mean_absolute_difference_as_percent_of_the_mean_size": 8.3, "mean_absolute_difference_in_changes_between_members_as_percent_of_their_mean_size": 16.7}, "PBEsol against r²SCAN+rVV10": {"on_each_member's_sign": {"agree": 2, "disagree": 0}, "on_each_pair's_order": {"agree": 1, "disagree": 0}, "mean_difference": -38.7, "mean_absolute_difference_as_percent_of_the_mean_size": 16.9, "mean_absolute_difference_in_changes_between_members_as_percent_of_their_mean_size": 16.6}, "LDA against r²SCAN+rVV10": {"on_each_member's_sign": {"agree": 2, "disagree": 0}, "on_each_pair's_order": {"agree": 1, "disagree": 0}, "mean_difference": -62.3, "mean_absolute_difference_as_percent_of_the_mean_size": 27.2, "mean_absolute_difference_in_changes_between_members_as_percent_of_their_mean_size": 16.7}, "one-shot HSE06 against r²SCAN+rVV10": {"on_each_member's_sign": {"agree": 2, "disagree": 0}, "on_each_pair's_order": {"agree": 1, "disagree": 0}, "mean_difference": -16.5, "mean_absolute_difference_as_percent_of_the_mean_size": 14.3, "mean_absolute_difference_in_changes_between_members_as_percent_of_their_mean_size": 28.7}}}, {"quantity": "the film's gap, in eV", "methods_and_checks": ["Single points, in VASP unless another code is named, on r²SCAN+rVV10 structures that the learned potential PET-MAD searched, at 0 K with static nuclei. One-shot HSE06 is HSE06's energy and levels on r²SCAN+rVV10's orbitals, without self-consistency. The crystals' ionisation energies in HSE06, one-shot or self-consistent, against 9 from photoemission on oxides and GaN: 7% off on average (our mark is 10%), and 3 are too large in size; the changes between them are 71% off (mark 50%), and 24 of 27 go the right way. This missed our marks. A search with twice the effort, from another seed, found a lower form, by over 0.02 J/m², in 3 of 34 films with an ending or moved ions that keep their phase. The largest gain was 0.09 J/m², or 8% of their mean surface energy. The records give the forms so found, but a film with no such start may have missed as much. With hydrogen on the faces, the levels depend on which of several nearly tied arrangements is lowest. In 33 of our first 94 watered films with several forms, those within 0.1 eV of each other differed by over 0.5 eV in the vacuum's step, and by up to 1.9 eV, or 30% of an ionisation energy. One-shot gaps are wider than self-consistent ones by 10% in TiO2, 32% in CeO2, and within 5% of them in our other compounds that had both."], "members": [{"member": "n = 1", "note": "The bare film that its change counts from is only metastable, 0.09 J/m² over one that has left the phase, in r²SCAN+rVV10.", "r²SCAN+rVV10": 4.78, "one-shot HSE06": 5.96}, {"member": "n = 3", "note": "A film that we count as having left this phase is 0.14 J/m² lower in r²SCAN+rVV10. Any faces with which it leaves its phase are passed over, so its faces needn't be those that it has at other thicknesses. The bare film that its change counts from is only metastable, 0.09 J/m² over one that has left the phase, in r²SCAN+rVV10.", "r²SCAN+rVV10": 4.25, "one-shot HSE06": 5.41}], "agreement": {"margin": 0.05, "one-shot HSE06 against r²SCAN+rVV10": {"on_each_member's_sign": {"agree": 2, "disagree": 0}, "on_each_pair's_order": {"agree": 1, "disagree": 0}, "mean_difference": 1.17, "mean_absolute_difference_as_percent_of_the_mean_size": 25.9, "mean_absolute_difference_in_changes_between_members_as_percent_of_their_mean_size": 3.8}}}, {"quantity": "the crystal's ionisation energy through the film's faces, as their mean, in eV", "methods_and_checks": ["Single points, in VASP unless another code is named, on r²SCAN+rVV10 structures that the learned potential PET-MAD searched, at 0 K with static nuclei. One-shot HSE06 is HSE06's energy and levels on r²SCAN+rVV10's orbitals, without self-consistency. The crystals' ionisation energies in HSE06, one-shot or self-consistent, against 9 from photoemission on oxides and GaN: 7% off on average (our mark is 10%), and 3 are too large in size; the changes between them are 71% off (mark 50%), and 24 of 27 go the right way. This missed our marks. A search with twice the effort, from another seed, found a lower form, by over 0.02 J/m², in 3 of 34 films with an ending or moved ions that keep their phase. The largest gain was 0.09 J/m², or 8% of their mean surface energy. The records give the forms so found, but a film with no such start may have missed as much. With hydrogen on the faces, the levels depend on which of several nearly tied arrangements is lowest. In 33 of our first 94 watered films with several forms, those within 0.1 eV of each other differed by over 0.5 eV in the vacuum's step, and by up to 1.9 eV, or 30% of an ionisation energy. One-shot gaps are wider than self-consistent ones by 10% in TiO2, 32% in CeO2, and within 5% of them in our other compounds that had both."], "members": [{"member": "n = 1", "note": "The bare film that its change counts from is only metastable, 0.09 J/m² over one that has left the phase, in r²SCAN+rVV10.", "r²SCAN+rVV10": 8.13, "one-shot HSE06": 8.84}, {"member": "n = 3", "note": "A film that we count as having left this phase is 0.14 J/m² lower in r²SCAN+rVV10. Any faces with which it leaves its phase are passed over, so its faces needn't be those that it has at other thicknesses. The bare film that its change counts from is only metastable, 0.09 J/m² over one that has left the phase, in r²SCAN+rVV10.", "r²SCAN+rVV10": 8.93, "one-shot HSE06": 9.64}], "agreement": {"margin": 0.05, "one-shot HSE06 against r²SCAN+rVV10": {"on_each_member's_sign": {"agree": 2, "disagree": 0}, "on_each_pair's_order": {"agree": 1, "disagree": 0}, "mean_difference": 0.71, "mean_absolute_difference_as_percent_of_the_mean_size": 8.3, "mean_absolute_difference_in_changes_between_members_as_percent_of_their_mean_size": 0.0}}}, {"quantity": "the energy of the change from the bare film, against free HCl at 0 K, in eV for each (HCl taken up)", "methods_and_checks": ["Single points, in VASP unless another code is named, on r²SCAN+rVV10 structures that the learned potential PET-MAD searched, at 0 K with static nuclei. One-shot HSE06 is HSE06's energy and levels on r²SCAN+rVV10's orbitals, without self-consistency. It hasn't been checked against measurements. A search with twice the effort, from another seed, found a lower form, by over 0.02 J/m², in 3 of 34 films with an ending or moved ions that keep their phase. The largest gain was 0.09 J/m², or 8% of their mean surface energy. The records give the forms so found, but a film with no such start may have missed as much."], "members": [{"member": "n = 1", "note": "The bare film that its change counts from is only metastable, 0.09 J/m² over one that has left the phase, in r²SCAN+rVV10.", "r²SCAN+rVV10": -2.195, "r²SCAN": -2.056, "PBEsol": -1.962, "LDA": -2.275, "one-shot HSE06": -1.976}, {"member": "n = 3", "note": "A film that we count as having left this phase is 0.14 J/m² lower in r²SCAN+rVV10. Any faces with which it leaves its phase are passed over, so its faces needn't be those that it has at other thicknesses. The bare film that its change counts from is only metastable, 0.09 J/m² over one that has left the phase, in r²SCAN+rVV10.", "r²SCAN+rVV10": -1.489, "r²SCAN": -1.317, "PBEsol": -1.286, "LDA": -1.642, "one-shot HSE06": -1.199}], "agreement": {"margin": 0.03, "all methods": {"on_each_member's_sign": {"agree": 2, "disagree": 0}, "on_each_pair's_order": {"agree": 1, "disagree": 0}}, "r²SCAN against r²SCAN+rVV10": {"on_each_member's_sign": {"agree": 2, "disagree": 0}, "on_each_pair's_order": {"agree": 1, "disagree": 0}, "mean_difference": 0.155, "mean_absolute_difference_as_percent_of_the_mean_size": 8.4, "mean_absolute_difference_in_changes_between_members_as_percent_of_their_mean_size": 4.7}, "PBEsol against r²SCAN+rVV10": {"on_each_member's_sign": {"agree": 2, "disagree": 0}, "on_each_pair's_order": {"agree": 1, "disagree": 0}, "mean_difference": 0.218, "mean_absolute_difference_as_percent_of_the_mean_size": 11.8, "mean_absolute_difference_in_changes_between_members_as_percent_of_their_mean_size": 4.2}, "LDA against r²SCAN+rVV10": {"on_each_member's_sign": {"agree": 2, "disagree": 0}, "on_each_pair's_order": {"agree": 1, "disagree": 0}, "mean_difference": -0.116, "mean_absolute_difference_as_percent_of_the_mean_size": 6.3, "mean_absolute_difference_in_changes_between_members_as_percent_of_their_mean_size": 10.3}, "one-shot HSE06 against r²SCAN+rVV10": {"on_each_member's_sign": {"agree": 2, "disagree": 0}, "on_each_pair's_order": {"agree": 1, "disagree": 0}, "mean_difference": 0.254, "mean_absolute_difference_as_percent_of_the_mean_size": 13.8, "mean_absolute_difference_in_changes_between_members_as_percent_of_their_mean_size": 10.1}}}, {"quantity": "the mean surface stress, in N/m", "methods_and_checks": ["Single points, in VASP unless another code is named, on r²SCAN+rVV10 structures that the learned potential PET-MAD searched, at 0 K with static nuclei. One-shot HSE06 is HSE06's energy and levels on r²SCAN+rVV10's orbitals, without self-consistency. It hasn't been checked against measurements. A search with twice the effort, from another seed, found a lower form, by over 0.02 J/m², in 3 of 34 films with an ending or moved ions that keep their phase. The largest gain was 0.09 J/m², or 8% of their mean surface energy. The records give the forms so found, but a film with no such start may have missed as much."], "members": [{"member": "n = 1", "note": "The bare film that its change counts from is only metastable, 0.09 J/m² over one that has left the phase, in r²SCAN+rVV10.", "r²SCAN+rVV10": 3.08}, {"member": "n = 3", "note": "A film that we count as having left this phase is 0.14 J/m² lower in r²SCAN+rVV10. Any faces with which it leaves its phase are passed over, so its faces needn't be those that it has at other thicknesses. The bare film that its change counts from is only metastable, 0.09 J/m² over one that has left the phase, in r²SCAN+rVV10.", "r²SCAN+rVV10": -2.05}]}]}